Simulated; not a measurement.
{"material": "A free film of polar orthorhombic (Pca2₁) Hf0.5Zr0.5O2 with (010) faces, 6 layers of cations thick, at its crystal's own lattice, with 1 × (H2O taken up) on each face of the cell", "series": ["A free film of polar orthorhombic (Pca2₁) Hf0.5Zr0.5O2 with (010) faces, 6 layers of cations thick, at its crystal's own lattice, with both faces ended alike. What changes is the ending.", "A free film of a compound in the phase polar orthorhombic (Pca2₁) with (010) faces, 6 layers of cations thick, at its crystal's own lattice, with 1 × (H2O taken up) on each face of the cell. What changes is the compound.", "A free film of Hf0.5Zr0.5O2 with faces that come from the fluorite cube's {100}, 6 layers of cations thick, at its crystal's own lattice, with 1 × (H2O taken up) on each face of the cell. What changes is the phase and its face.", "A free film of polar orthorhombic (Pca2₁) Hf0.5Zr0.5O2 with (010) faces, 6 layers of cations thick, at its crystal's own lattice, with n × (H2O taken up) on each face of the cell. What changes is the number n."], "method": "Plane-wave PAW DFT in VASP 6.6.1, with static nuclei and a 600 eV cutoff, on a neutral periodic film of Zr6Hf6O26H4 with 14 Å of vacuum and a dipole correction. It was cut from the crystal's r²SCAN+rVV10 structure (indexed on a cell of 5.248, 5.039 and 5.061 Å at 90.0°, 90.2° and 90.0°), with a face of 5.061 × 5.248 Å at 90.2°. Hf and Zr fill alternate planes, which cross the film. Energies are on a 2×2 k-mesh that is shifted off Γ. Levels are on a 2×2 one with Γ, which can miss a band's edge, and so are HSE06's energies, as differences from r²SCAN+rVV10's. One-shot HSE06 is HSE06's energy and levels on r²SCAN+rVV10's orbitals, without self-consistency. There is no vibrational energy, substrate or electrode. The learned potential PET-MAD, with an electrostatic term of ours, relaxed 526 arrangements of a face on 1 cut of the crystal, with the inside held, and then 48 whole films. It also relaxed 4 starts made from the forms that like films take at another thickness or strain, in a smaller cell or in a like compound, or from its own with Hf and Zr exchanged. With steps from PET-MAD, r²SCAN+rVV10 relaxed 4 structures, and this is the lowest that keeps the phase. The others ended +0.02, +0.05 and +0.13 eV from it. No larger cell was searched, and no other phase unless this film or a like one fell into it. Every atom was free, with no symmetry. The other functionals' values are single points on that structure and on its crystal's. By our own marks, a film keeps its phase if at most a twentieth of its middle layers' bonds break, as few are new, and as vectors they lie within 0.35 Å of the crystal's on average. A bond that moves by over 1.2 Å counts as broken.", "known_errors": ["r²SCAN+rVV10's adsorption energies of water, with no vibrations, against 10 heats measured on oxides' powders: 39% off on average (our mark is 25%), and 10 are too large in size; the changes between them are 59% off (mark 50%), and 26 of 33 go the right way. This missed our marks.", "r²SCAN+rVV10's adsorption energies of water and ammonia, with no vibrations, against 6 from thermal desorption off single faces of TiO2 and MgO: 24% off on average (our mark is 25%), and 5 are too large in size; the changes between them are 40% off (mark 50%), and 6 of 6 go the right way. This met our marks.", "r²SCAN+rVV10's surface energies with water, against 7 measured on powders: 62% off on average (our mark is 25%), and 0 are too large in size; the changes between them are 92% off (mark 50%), and 13 of 17 go the right way. This missed our marks.", "The crystals' ionisation energies in HSE06, one-shot or self-consistent, against 9 from photoemission on oxides and GaN: 7% off on average (our mark is 10%), and 3 are too large in size; the changes between them are 71% off (mark 50%), and 24 of 27 go the right way. This missed our marks.", "A search with twice the effort, from another seed, found a lower form, by over 0.02 J/m², in 3 of 34 films with an ending or moved ions that keep their phase. The largest gain was 0.09 J/m², or 8% of their mean surface energy.", "The records give the forms so found, but a film with no such start may have missed as much.", "With hydrogen on the faces, the levels depend on which of several nearly tied arrangements is lowest. In 33 of our first 94 watered films with several forms, those within 0.1 eV of each other differed by over 0.5 eV in the vacuum's step, and by up to 1.9 eV, or 30% of an ionisation energy.", "In PBEsol, Quantum ESPRESSO's energies for each area differ from VASP's by 1.1% on average, in 82 of our bare films.", "On average over the 306 of our bare Hf0.5Zr0.5O2 films that had both, one-shot HSE06 differs from self-consistent HSE06 by 0.2% in the energy for each area, +0.05 eV (+0.6%) in the ionisation energy and +0.13 eV (+2.4%) in the gap."], "doubts": ["Some of these results are doubtful; see the notes after them."], "thickness_at_the_crystal's_density_nm": 1.51, "r²SCAN+rVV10_phase": "Of the 40 bonds that its middle has as cut, it has broken 0, and it has made 0 new. As vectors they lie 0.05 Å from the crystal's. The coordination there is 6.8. So it keeps its phase.", "energies": {"about": "The film's energy over that of its crystal and the gases, for the area of its two faces, so it's their mean. The cell takes up 2 H2O, as free molecules at 0 K.", "surface_energy_J_per_m2": {"r²SCAN+rVV10": 0.971, "r²SCAN": 0.817, "PBEsol": 0.702, "LDA": 0.681, "one-shot HSE06": 0.784, "HSE06": 0.779, "spread_as_percent_of_the_main_value": 30}, "the_compound's_usual_phase": "monoclinic (P2₁/c)", "the_film's_energy_over_that_phase's_crystal_and_the_gases_meV_per_cation": {"r²SCAN+rVV10": 306.9, "r²SCAN": 280.4, "PBEsol": 249.3, "LDA": 231.5, "one-shot HSE06": 282.6, "HSE06": 281.8}, "its_own_crystal's_part_of_that_meV_per_cation": {"r²SCAN+rVV10": 38.7, "r²SCAN": 54.6, "PBEsol": 55.2, "LDA": 43.3, "one-shot HSE06": 66.1, "HSE06": 66.5}, "coverage": "3.76 × (H2O taken up) per nm²", "energy_of_the_change_from_the_bare_film_eV": {"for": "each (H2O taken up)", "r²SCAN+rVV10": -2.04, "r²SCAN": -1.897, "PBEsol": -1.828, "LDA": -2.227, "one-shot HSE06": -1.74, "HSE06": -1.74, "methods_agree_on_the_sign": "yes"}}, "r²SCAN+rVV10_stress": {"about": "The film's stress beyond its crystal's, as the mean of its two faces. It's positive where a face would shrink, and x is along the cell's first axis.", "surface_stress_N_per_m": {"xx": -2.61, "yy": 0.98, "xy": 0.18}}, "r²SCAN+rVV10_polarisation": {"cations'_mean_shift_against_the_anions_along_x_y_and_the_normal_A": {"in_the_crystal": [-0.288, 0.015, 0.0], "in_the_film's_middle": [-0.301, 0.016, 0.0]}, "about_that_shift": "The film's is the crystal's, plus the mean change in each middle cation's offset from the centre of the 8 anions that are its nearest in the unstrained crystal.", "that_shift_in_the_middle_along_the_crystal's_as_percent_of_it": 104}, "levels_eV": {"the_top's_vacuum_over_the_bottom's": {"r²SCAN+rVV10": 0.01, "r²SCAN": 0.01, "PBEsol": 0.01, "LDA": 0.01, "HSE06": 0.01}, "about_the_edges": "Against the vacuum beside each face. The film's own edges are its last filled and first empty levels, wherever in the film they lie. The crystal's edges are those of the bulk, placed by the mean potential at the middle layers' cations, so they leave out surface states and confinement.", "the_film's_own_edges": {"r²SCAN+rVV10": {"top": {"ionisation_energy": 6.81, "electron_affinity": 2.33}, "bottom": {"ionisation_energy": 6.8, "electron_affinity": 2.32}, "gap": 4.49}, "one-shot HSE06": {"top": {"ionisation_energy": 7.6, "electron_affinity": 1.86}, "bottom": {"ionisation_energy": 7.59, "electron_affinity": 1.85}, "gap": 5.74}, "HSE06": {"top": {"ionisation_energy": 7.6, "electron_affinity": 1.97}, "bottom": {"ionisation_energy": 7.6, "electron_affinity": 1.96}, "gap": 5.63}}, "the_crystal's_edges": {"r²SCAN+rVV10": {"top": {"ionisation_energy": 6.88, "electron_affinity": 2.31}, "bottom": {"ionisation_energy": 6.87, "electron_affinity": 2.3}, "gap": 4.57}, "one-shot HSE06": {"top": {"ionisation_energy": 7.63, "electron_affinity": 1.84}, "bottom": {"ionisation_energy": 7.62, "electron_affinity": 1.83}, "gap": 5.8}, "HSE06": {"top": {"ionisation_energy": 7.66, "electron_affinity": 1.95}, "bottom": {"ionisation_energy": 7.66, "electron_affinity": 1.94}, "gap": 5.71}}, "change_in_the_crystal's_ionisation_energy_from_the_bare_film_as_the_faces'_mean": {"r²SCAN+rVV10": -0.84, "one-shot HSE06": -0.85, "HSE06": -0.81, "methods_agree_on_the_sign": "yes"}}, "r²SCAN+rVV10_structure": {"about": "Coordinations are Hoppe's effective ones, with their weighted bond lengths. An anion's charge is Bader's, with its hydrogens'. A face's anions are those down to 1.2 Å under its outer layer of cations.", "space_group_within_0.05_A": "Pc", "its_cut_leaves_two_like_faces": true, "the_crystal": {"coordination": 6.8, "bond_A": 2.139, "bader_charge_e": 2.67, "anions": ["4 O on 3 cations at 2.11 Å, -1.33 e", "4 O on 4 cations at 2.18 Å, -1.34 e"]}, "layers_of_cations_from_the_top": {"coordination": [6.1, 6.8, 6.8, 6.8, 6.8, 6.1], "bond_A": [2.107, 2.139, 2.143, 2.143, 2.139, 2.107], "bader_charge_e": [2.63, 2.66, 2.67, 2.67, 2.66, 2.63]}, "spacings_between_them_A": [2.305, 2.699, 2.329, 2.699, 2.305], "their_changes_from_the_crystal's_percent": [-1.7, 0.1, -0.7, 0.1, -1.7], "each_face's_anions_and_any_foreign_ones_inside": {"top": ["1 O on 2 cations at 1.98 Å, -1.23 e", "2 O on 4 cations at 2.20 Å, -1.36 e", "1 OH on 1 cation at 2.04 Å, -0.67 e", "1 OH on 2 cations at 2.10 Å, -0.66 e"], "bottom": ["1 O on 2 cations at 1.98 Å, -1.23 e", "2 O on 4 cations at 2.20 Å, -1.36 e", "1 OH on 1 cation at 2.04 Å, -0.67 e", "1 OH on 2 cations at 2.10 Å, -0.66 e"]}, "cell_A": [[5.061, 0.0, 0.0], [-0.019, 5.248, 0.0], [0.0, 0.0, 31.4]], "fractional_positions": {"H": "0.1863 0.3599 0.7764; 0.3133 0.0085 0.7434; 0.3145 0.5092 0.2567; 0.1919 0.8616 0.2236", "O": "0.2572 0.3000 0.7499; 0.3958 0.8552 0.7298; 0.8959 0.6836 0.7284; 0.9838 0.2347 0.6684; 0.4792 0.2659 0.6677; 0.4862 0.7428 0.6529; 0.9903 0.7516 0.6500; 0.6099 0.1182 0.5933; 0.1089 0.3633 0.5918; 0.1173 0.8670 0.5677; 0.6102 0.6199 0.5675; 0.4904 0.2596 0.5070; 0.9928 0.2340 0.5067; 0.9928 0.7341 0.4934; 0.4904 0.7596 0.4931; 0.6103 0.1198 0.4327; 0.1176 0.3671 0.4325; 0.1092 0.8633 0.4083; 0.6103 0.6181 0.4069; 0.9906 0.2518 0.3502; 0.4866 0.2429 0.3472; 0.4797 0.7660 0.3326; 0.9844 0.7349 0.3316; 0.8964 0.1834 0.2718; 0.3961 0.3557 0.2703; 0.2612 0.8014 0.2502", "Hf": "0.2181 0.5431 0.6996; 0.2392 0.0375 0.6232; 0.2418 0.5318 0.5370; 0.2418 0.0318 0.4631; 0.2396 0.5376 0.3770; 0.2188 0.0432 0.3006", "Zr": "0.7344 0.9469 0.6934; 0.7350 0.4602 0.6230; 0.7427 0.9634 0.5373; 0.7428 0.4634 0.4629; 0.7354 0.9603 0.3771; 0.7349 0.4469 0.3067"}}, "notes_on_the_results": {"doubts": ["The bare film that its change counts from is only metastable, 0.40 J/m² over one that has left the phase, in r²SCAN+rVV10."]}, "run_times": ["a crystal's r²SCAN+rVV10 relaxation in VASP, with steps from PET-MAD, 2 runs (12 atoms): 255 to 281 s each on 16 vCPUs (AMD EPYC, Intel Xeon).", "a search of the faces with the learned potential PET-MAD, 5 runs (36 to 42 atoms): 166 to 319 s each on 16 vCPUs (AMD EPYC, Intel Xeon).", "a film's r²SCAN+rVV10 relaxation in VASP, with steps from PET-MAD, 9 runs (36 to 42 atoms): 487 to 1,579 s each on 16 vCPUs (AMD EPYC, Intel Xeon).", "relaxations with the learned potential PET-MAD, 9 runs (36 to 42 atoms): 26 to 117 s each on 8 vCPUs (AMD EPYC, Intel Xeon).", "a film's single points in VASP, in r²SCAN+rVV10, r²SCAN, PBEsol and the LDA, with Bader's charges by critic2, 2 runs (36 to 42 atoms): 504 to 795 s each on 16 vCPUs (AMD EPYC, Intel Xeon).", "a film's one-shot HSE06 single point in VASP, after one in r²SCAN+rVV10, 2 runs (36 to 42 atoms): 392 to 467 s each on 16 vCPUs (AMD EPYC).", "a film's HSE06 single point in VASP, after one in r²SCAN+rVV10, 2 runs (36 to 42 atoms): 1,589 to 3,314 s each on 32 vCPUs (AMD EPYC).", "a crystal's single points in VASP, in r²SCAN+rVV10, r²SCAN, PBEsol and the LDA, with Bader's charges by critic2 (12 atoms): 218 s on 8 vCPUs (AMD EPYC).", "a crystal's one-shot HSE06 single point in VASP, after one in r²SCAN+rVV10, 3 runs (12 atoms): 122 to 210 s each on 8 vCPUs (AMD EPYC).", "a crystal's HSE06 single point in VASP, after one in r²SCAN+rVV10 (12 atoms): 890 s on 16 vCPUs (AMD EPYC).", "a crystal's single points in VASP, in r²SCAN+rVV10, r²SCAN, PBEsol and the LDA, with Bader's charges by critic2, 2 runs (12 atoms): 169 to 322 s each on 16 vCPUs (AMD EPYC).", "a crystal's HSE06 single point in VASP, after one in r²SCAN+rVV10, 2 runs (12 atoms): 929 to 1,161 s each on 32 vCPUs (AMD EPYC).", "a molecule's r²SCAN+rVV10 relaxation in VASP, and its single points in the other functionals (3 atoms): 457 s on 16 vCPUs (AMD EPYC)."]}